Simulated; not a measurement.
{"formula": "Dy3WO6(BO3)", "space_group": "P6_3", "property": "effective masses", "method": {"name": "r²SCAN without spin–orbit coupling or phonons, as the bare bands' conductivity masses, averaged over each edge's carriers at 300 K", "program": "Our DFT code and BoltzTraP2 26.3.1"}, "notes": ["A carrier's mass is the harmonic mean over directions.", "The distance to the next band is the least at one k-point, among the states within 0.1 eV of the edge.", "Spin–orbit coupling on its heavy atoms can change the masses markedly.", "Real 4f levels, which are left out, can lie within the gap, and then take the place of a band edge.", "The remaining notes are on the crystal's structure and ground state.", "Dy is calculated as trivalent, with its 4f electrons held in the core, so their moment and levels are left out. Its PAW file is pslibrary's, regenerated with an added f projector that was set by agreement with VASP.", "The gap in r²SCAN is usually too narrow, but the 4f levels that are left out, above all Pr's and Tb's, can really lie inside a wide gap, and make the real one narrower still.", "The ground state's values with spin–orbit coupling are our DFT code's without it, plus the changes that VASP finds in r²SCAN, since our DFT code can't add it with our PAW files that hold 4f electrons in the core."], "caution": "Some of these results are doubtful; see the notes after them.", "values": {"electron_mass_mₑ": 2.6, "electron_masses_by_direction_mₑ": {"in the ab plane": 3.9, "along c": 1.6}, "electron_density_of_states_mass_mₑ": 2.7, "effective_density_of_conduction_states_at_300_K_per_cm3": 1.1e+20, "conduction_bottom_at": "Γ", "distance_to_the_next_conduction_band_eV": 0.22, "hole_mass_mₑ": 3.3, "hole_masses_by_direction_mₑ": {"in the ab plane": 7.2, "along c": 1.6}, "hole_density_of_states_mass_mₑ": 6.1, "effective_density_of_valence_states_at_300_K_per_cm3": 3.8e+20, "valence_top_at": "M", "distance_to_the_next_valence_band_eV": 0.0}, "structure": {"cell": {"a": 8.443, "c": 5.335}, "sites": [["Dy", "6c", 0.083, 0.358, 0], ["W", "2b", "1/3", "2/3", 0.458], ["B", "2a", 0, 0, 0.3348], ["O", "6c", 0.0543, 0.182, 0.3444], ["O", "6c", 0.1328, 0.6183, 0.2234], ["O", "6c", 0.1974, 0.7321, 0.6661]], "relaxed_in": "r²SCAN", "starting_structure": "a calculated one from the Materials Project"}, "ground_state": {"method": "r²SCAN", "program": "our DFT code", "energy_above_hull_meV_per_atom": 9, "magnetic_order_without_4f_moments": "none"}, "notes_on_the_results": {"on_the_method": {"known_error": "We have no test on bands as narrow as its holes', whose masses depend strongly on the functional, and whose real carriers often hop as small polarons."}}, "run_times": {"this_property": ["Our DFT code, r²SCAN single point with band energies, 5 runs (28 atoms, 45 k-points): from 13 s (bands at 25 k-points) to 62 s (bands at 320 k-points) on 16 vCPUs (AMD EPYC), summing to 3.0 min.", "Our DFT code, r²SCAN single point with band energies (28 atoms, 45 k-points, bands at 3 k-points): 23 s on 4 vCPUs (AMD EPYC).", "BoltzTraP2, band interpolation and Boltzmann transport (28 atoms, 10 bands, 176 irreducible k-points): 14 s on 4 vCPUs (AMD EPYC).", "Together these used 50 vCPU-minutes."]}}